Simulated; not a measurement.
{"formula": "NbRhPt4", "space_group": "C2/m", "property": "optical response and colour of a metal", "method": {"name": "r²SCAN", "program": "dft", "known_error": "In our tests on 21 metals, its reflectance near 633 nm missed the measured one by 4 percentage points in the median, but by 19 to 28 in copper, TiN and AuAl₂, and in an earlier test by 38 in VN."}, "notes": ["The spectrum is that of independent particles, without local fields or spin–orbit coupling. The free electrons' damping isn't calculated, but taken as 0.1 eV. The transitions between bands are smeared by 0.1 eV, and their lifetimes, which would smooth peaks and dips, are left out.", "A reflectance is a flat surface's at normal incidence, and the colour is that of its mirror reflection in daylight. They and ε are means over polarisations. The film is free-standing and has that mean ε, and the sunlight is AM1.5G. The sphere is far smaller than the wavelength, and a value for a range is a mean over photon energy.", "The lowest plasmon is taken as the first energy at which ε₁ rises through zero with an ε₂ under 2, or under 5 if that zero is sharp."], "values": {"unscreened_plasma_energy_of_free_electrons_eV": 4.54, "least_unscreened_plasma_energy_over_polarisations_eV": 4.43, "polarisation_of_plasmon_and_onset": "none, as they are those of the mean ε", "lowest_plasmon_eV": null, "interband_onset_eV": null, "reflectance_percent": {"450 nm": 63, "550 nm": 65, "633 nm": 62, "650 nm": 63}, "permittivity_at_633_nm": {"ε1": -1.1, "ε2": 33}, "interband_ε2": {"0.5 eV": 135, "0.75 eV": 86, "1 eV": 53, "1.25 eV": 42, "1.5 eV": 39, "2 eV": 33, "3 eV": 24, "5 eV": 7.7}, "plasmonic_quality_−ε1/ε2_at_633_nm": 0.03, "colour_CIELAB": {"L*": 84, "a*": -2, "b*": 1, "C*": 3}, "sunlight_absorbed_by_an_opaque_piece_percent": 33, "daylight_through_a_10_nm_film_percent": 12, "width_of_hyperbolic_range_eV": 0.0, "absorption_of_a_small_sphere_in_water_um2_per_um3": {"400 to 700 nm": 9.1, "700 to 1350 nm": 3.4}, "mean_interband_ε2_from_800_to_2500_nm": 65}, "structure": {"cell": {"a": 4.833, "b": 8.389, "c": 4.807, "beta": 109.92}, "sites": [["Nb", "2a", 0, 0, 0], ["Rh", "2d", 0, 0.5, 0.5], ["Pt", "4g", 0, 0.3359, 0], ["Pt", "4h", 0, 0.1648, 0.5]], "relaxed_in": "r²SCAN", "starting_structure": "a calculated one from the Alexandria database"}, "ground_state": {"method": "r²SCAN", "program": "dft", "energy_above_hull_meV_per_atom": 45, "magnetic_order": "none"}, "notes_on_the_results": {"notes": ["The free electrons' plasma energy is 4.54 eV (4.7 at 4° from a, 4.5 along b and 4.4 nearly perpendicular to the ab plane). The mean ε₁ first rises through zero at 8.42 eV, but with an ε₂ of 3.5 that is too damped to count as a plasmon. With such a loss a zero counts only if its width is under a fifth of its energy, and this one's width is 5.24 eV. The mean ε has no plasmon up to 24 eV.", "The mean ε₂ of the transitions between bands is already over 1 at 0.3 eV, the lowest energy that is looked at, so no onset is given.", "At 633 nm, by axis, ε is −3.7 + 33i at 19° from a, −1.6 + 29i along b and 2.2 + 38i at 39° from c. Depending on the polarisation, the reflectance runs from 60 to 63%, a contrast of 3 points.", "The absorption of a small sphere of it in water has no strong, clear peak between 0.5 and 5 eV, but rises to 63 μm² per μm³ by 5 eV. The sphere's plasmon needs ε₁ near −3.5 and a small ε₂.", "From 1.79 eV to 2.14 eV, ε₁ is negative for one polarisation and positive for another, and that is the widest of several such stretches. But to count as hyperbolic it has to be larger in size than ε₂ in both, and no such range is 0.05 eV wide. Within that stretch it comes nearest at 1.96 eV, where ε is −3.7 + 33i at 19° from a and 2.2 + 38i at 39° from c.", "The remaining notes are on the crystal's structure and ground state.", "The crystal lies 45 meV per atom above another structure of this formula, one built by analogy with a form of Ta₄NbRh, in space group Cmmm."]}, "run_times": {"this_property": ["r²SCAN single point with independent-particle optics (6 atoms, 9×9×9 k-mesh, 111 bands, k·p interpolation between the k-points): 3.2 min on 4 vCPUs (Intel Xeon)."]}}